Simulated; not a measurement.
{"property": "capture of carriers at a defect's level", "host": "wurtzite AlN", "formula": "AlN", "space_group": "P6_3mc", "defect": "Li on a site of Al next to an interstitial H", "symbol": "Li_Al–H_i", "level": "(-2/-3)", "series": ["Capture at the levels of Li_Al–H_i in wurtzite AlN", "Capture at the (-2/-3) level of Li_Al in wurtzite AlN, alone and with a neighbouring defect", "Capture at the (-2/-3) level of H_i in wurtzite AlN, alone and with a neighbouring defect"], "method": "Every value is calculated by DFT, and not measured, in our plane-wave PAW DFT code. Each is under its method's name: the screened hybrid HSE06; DD-r²SCAN, which is r²SCAN with a share of 1/ε∞ = 0.236 of unscreened exact exchange; the middle-range hybrid HISS; or plain r²SCAN, whose gap is too narrow. The cell has 160 sites, on r²SCAN's lattice, with one mean-value k-point and smooth cutoffs centred on 480 eV (HSE06 and HISS) and 510 eV (DD-r²SCAN and r²SCAN). Each charge's start came from a search of many sites, shapes and spins in r²SCAN and HSE06, on an earlier build. HSE06 relaxed those starts. To find two states that a downhill path joins, one charge's structure is then given the other charge and relaxed. Each method relaxed both states at those spins, and followed each along the line through the minima, with closed shells kept unpolarised. Lower electronic states were searched for at both minima's structures, and not at the other points. The points take a looser SCF tolerance than the default, which moved a test's energy by under 0.2 meV. Where the carrier leaves its orbital on the defect, the difference of the two curves is extended as a straight line. Levels have Kumagai and Oba's correction (Phys. Rev. B 89, 195205), and count from that method's own band edges. The ions beyond the cell are added, as a second vibration that a point charge displaces, to the relaxation energies, Huang–Rhys factors, light, barriers and cross-sections. Cross-sections follow Alkauskas, Yan and Van de Walle (Phys. Rev. B 90, 075202), on each method's anharmonic curves. All take HSE06's electron–phonon coupling with the bands within 26 meV of the edge, uncorrected for the cell's charge, and a point charge's Sommerfeld factor at HSE06's harmonic mean mass. That analysis is by our own code. There is no spin–orbit coupling, dispersion term, vibrational entropy or narrowing of the gap by vibrations.", "lab_check": {"result": "This kind missed most of the marks that were set before it was compared with measurements. Only its levels passed. The figures are HSE06's, mostly for Si, Ge and GaN, and no gate oxide or silicon nitride was checked.", "levels": "Passed in HSE06 and DD-r²SCAN, and missed in the other two. 55 of 57 were found, and missed by 0.13 eV on average (10% of the gap), and by up to 0.67. DD-r²SCAN's missed by 0.13, HISS's by 0.18 and r²SCAN's by 0.28. Differences within a host missed by 0.14 eV, which is 90% of their mean size, though those over 0.2 eV had the right sign in 93% of pairs. The only three in oxides (Ga₂O₃ and ZnO) were all about 0.4 eV too shallow (34 to 71% of their depth). HSE06's gaps of GaN and AlN are 8% too narrow, and the other hybrids' 5 to 16% too wide. Oxides' gaps may be further off.", "relaxation_energies": "Missed. 20 were too large by 0.17 eV on average (53% of the measured mean), as an offset and not a factor, and the other hybrids' were larger still. In GaN about 0.07 eV of that comes from how the measured ones are defined. Changes within a host were good to 28%, and those over 0.1 eV had the right sign in 96% of pairs. Ten phonon energies were 37% too low, largely as they leave out the ions beyond the cell.", "light": "Missed. All 16 energies were too low, by 0.45 eV on average (17%; DD-r²SCAN's missed by 12% and HISS's by 11%) and by up to 1.3 in ZnO, though changes over 0.2 eV within a host all had the right sign. Ten widths in GaN were within 11% on average, but their order was unreliable.", "cross_sections": "Missed badly. 30 of 44 got a value. The 16 that release under three times their relaxation energy were off by a median factor of 10, and by up to 10⁵. The other 14 were off by a median factor of about 6,000, and by up to 10¹⁰ or more, nearly all too low, as were all 7 at attractive centres.", "barriers": "Missed. The cross-sections' own had a value for only 11, which missed by 0.02 eV on average, or as much as their size. Of the 16 classical barriers on the curves, 8 were under 0.1 eV, and the rest were 0.12 to 2.3 eV. So a high barrier or a small cross-section here doesn't show that the real capture is slow."}, "known_error": "A random sample, of 69 levels of 25 defects, was repeated in HSE06 in a cell about twice as large, at one k-point. In gaps over 2 eV the levels moved by 0.3% of the gap on average, the relaxation energies by 1.5% of their mean and the barriers by 5% of theirs. In narrower gaps those were 1.3%, 7% and 27%, the last mostly in a few cases. Cross-sections typically moved under twofold, but at worst by over 10⁵ (in Ge). By the later, fuller set of those repeats, about one in nine distances between the minima, and one in seven Huang–Rhys factors, moved by 10% or more. Searching 26 crossings in all coordinates changed their barriers by about 20% of their mean, and lowered 5 by over 0.1 eV. In a small cell, VASP's HSE06 repeated 172 sums of the two relaxation energies to 0.3% of their mean in the wider gaps, and to 0.5% in the narrower. In one more it ended in another electronic state, and was 55% higher. A barrier that rests on an extended curve is rough. Searching 61 defects again, with three times the random moves, found a lower state at 7 of their 183 stable charges (4%).", "definitions": "Q is the mass-weighted distance along the straight line from the higher charge's minimum (x = 0) to the lower's (x = 1). A charge's relaxation energy is its energy at the other's structure above its own minimum. Its phonon energy is from the cell's curvature along Q about that minimum, and its Huang–Rhys factor counts the phonons in its relaxation. A barrier on the curves is the least classical energy at which the two states meet, with the carrier at its band's edge. Tunnelling or a crossing off the line can make a real activation energy far lower, and a repulsive centre's field adds to it. Marcus's is (released − λ)²/4λ, for the mean relaxation energy λ, where the two are within twofold. A capture is inverted if it releases more than the final charge's relaxation energy. Light's energies are vertical ones, between the level and that band's edge. They're given where they lie in the gap and both charges keep the carrier on the defect, and don't show that it glows. A width is at half height, for a Gaussian. It takes one vibration along the line for all those in the cell, and so is narrower than they would give wherever soft and stiff ones both take part. A cross-section is for direct capture by many phonons alone, into one final structure, and is the coefficient over √(3kT/m), with the density-of-states mass. It leaves out capture through excited or hydrogen-like states, other vibrations, Auger capture and light, so a real one can be far larger. The carrier is taken to be in its band, though many oxides trap holes by themselves. A host's atom between the sites, with an empty site beside it, has sometimes just swung aside by about 1 Å, with its bonds whole. A small v is a vacancy.", "notes_with_values_in_HSE06_unless_they_name_another_method": ["Some of these results are doubtful; see the notes after them."], "band_gap_eV": {"HSE06": 5.59, "DD-r²SCAN": 6.65, "HISS": 6.62, "r²SCAN": 4.91}, "level_above_valence_band_eV": {"HSE06": 3.46, "DD-r²SCAN": 3.96, "HISS": 3.86, "r²SCAN": 2.95}, "distance_between_the_minima_u½Å": {"HSE06": 1.48, "DD-r²SCAN": 1.52, "HISS": 1.54, "r²SCAN": 1.47}, "longest_move_of_an_atom_Å": {"HSE06": 0.46, "DD-r²SCAN": 0.49, "HISS": 0.47, "r²SCAN": 0.46}, "part_of_each_relaxation_energy_from_ions_beyond_the_cell_eV": 0.2, "states": [{"charge": -2, "net_spin_μB": 1, "structure_in_HSE06": "One H lies between the sites, with 3 Al at 1.94 to 2.22 Å, 4 N at 1.98 to 2.32 Å and 1 Li at 2.17 Å. One Li lies on a 4-fold site of Al, with 4 N at 2.01 to 2.06 Å and 1 H at 2.17 Å. Those two atoms are 2.17 Å apart.", "relaxation_energy_eV": {"HSE06": 1.29, "DD-r²SCAN": 1.39, "HISS": 1.48, "r²SCAN": 1.15}, "phonon_energy_meV": {"HSE06": 66, "DD-r²SCAN": 68, "HISS": 69, "r²SCAN": 64}, "Huang_Rhys_factor": {"HSE06": 18.0, "DD-r²SCAN": 19.0, "HISS": 20.0, "r²SCAN": 17.0}}, {"charge": -3, "net_spin_μB": 0, "structure_in_HSE06": "One H lies between the sites, with 3 Al at 1.73 to 1.74 Å. One Li lies on a 4-fold site of Al, with 4 N at 2.04 to 2.07 Å and 1 H at 2.59 Å. Those two atoms are 2.59 Å apart.", "relaxation_energy_eV": {"HSE06": 1.83, "DD-r²SCAN": 1.99, "HISS": 2.03, "r²SCAN": 1.78}, "phonon_energy_meV": {"HSE06": 85, "DD-r²SCAN": 87, "HISS": 87, "r²SCAN": 86}, "Huang_Rhys_factor": {"HSE06": 21.0, "DD-r²SCAN": 22.0, "HISS": 23.0, "r²SCAN": 20.0}}], "electron_capture": {"reaction": "Li_Al–H_i(-2) + e⁻ → Li_Al–H_i(-3)", "centre": "repulsive", "energy_released_eV": {"HSE06": 2.13, "DD-r²SCAN": 2.69, "HISS": 2.76, "r²SCAN": 1.95}, "barrier_on_the_curves_eV": {"HSE06": 0.01, "DD-r²SCAN": 0.05, "HISS": 0.06, "r²SCAN": 0.0}, "Marcus's_barrier_eV": {"HSE06": 0.05, "DD-r²SCAN": 0.15, "HISS": 0.14, "r²SCAN": 0.04}, "emitted_light_eV": {"HSE06": 0.31, "DD-r²SCAN": 0.69, "HISS": 0.72, "r²SCAN": 0.17}, "absorbed_light_that_frees_the_carrier_eV": {"HSE06": 3.43, "DD-r²SCAN": 4.08, "HISS": 4.23, "r²SCAN": 3.1}, "direct_multiphonon_cross_section_at_300_K_cm²": {"HSE06": 1.2e-18, "DD-r²SCAN": 5.5e-19, "HISS": 5.1e-19, "r²SCAN": 1.4e-18}, "its_range_among_the_hybrids_in_decades": 0.4, "in_HSE06": {"coupling_eV_per_u½Å": 0.086, "coupling_taken_at": "Li_Al–H_i(-3)", "Sommerfeld_factor_at_300_K": 0.00012, "coefficient_at_300_K_cm³_per_s": 2.6e-11, "cross_section_cm²": {"150 K": 8.2e-20, "450 K": 4.2e-18}, "its_activation_energy_near_300_K_eV": 0.09}}, "hole_capture": {"reaction": "Li_Al–H_i(-3) + h⁺ → Li_Al–H_i(-2)", "centre": "attractive", "energy_released_eV": {"HSE06": 3.46, "DD-r²SCAN": 3.96, "HISS": 3.86, "r²SCAN": 2.95}, "barrier_rests_on_an_extended_curve_in": "HSE06, HISS and r²SCAN", "barrier_on_the_curves_eV": {"HSE06": "1.6 to 2.5, by where the extension begins", "DD-r²SCAN": "not found, as too few points count", "r²SCAN": "1.4 to 2.3, by where the extension begins"}, "Marcus's_barrier_eV": {"HSE06": 0.58, "DD-r²SCAN": 0.76, "HISS": 0.63, "r²SCAN": 0.38}, "emitted_light_eV": {"HSE06": 2.17, "DD-r²SCAN": 2.57, "HISS": 2.38, "r²SCAN": 1.8}, "its_width_at_0_K_eV": {"HSE06": 0.64, "DD-r²SCAN": 0.66, "HISS": 0.69, "r²SCAN": 0.57}, "absorbed_light_that_frees_the_carrier_eV": {"HSE06": 5.29, "DD-r²SCAN": 5.95, "HISS": 5.89, "r²SCAN": 4.73}, "doubts_on_the_cross_section": "An attractive centre often captures much faster through its hydrogen-like states.", "direct_multiphonon_cross_section_at_300_K_cm²": {"HISS": 1.7e-23}, "in_HSE06": {"coupling_eV_per_u½Å": 0.017, "coupling_taken_at": "Li_Al–H_i(-2)", "Sommerfeld_factor_at_300_K": 47.0}}, "agreement_between_methods": {"the_level_lies": {"in the gap's upper half": "HSE06, DD-r²SCAN, HISS and r²SCAN"}, "the_electron's_capture_is": {"inverted": "HSE06, DD-r²SCAN, HISS and r²SCAN"}, "the_hole's_capture_is": {"inverted": "HSE06, DD-r²SCAN, HISS and r²SCAN"}, "range_of_λ_among_the_hybrids_as_percent_of_its_mean": 12}, "atoms_in_HSE06": {"orbital_that_takes_the_carrier": "By Löwdin's projections at x = 0.5 and one k-point, which can make like atoms differ, it has 37% on H1 (mostly s), 11% on N1 (mostly p), 11% on N2 (mostly p) and 6% on N6 (mostly p), and 2% on the half of the atoms that is furthest from the defect.", "bonds_and_near_distances_that_change_most_Å_from_-2_to_-3": ["Al3–H1 2.215 → 1.730", "Al1–H1 1.943 → 1.741", "Al2–H1 1.943 → 1.743", "Al1–N9 1.929 → 2.024", "Al2–N10 1.928 → 2.022", "N11–Al3 1.920 → 2.008"], "columns": "atom | place at x = 0, in Å from the defect's middle | move to x = 1, in Å | moments at x = 0 and 1, in μB | Bader charges likewise", "nearest_atoms": ["H1 | 0.69 -0.40 -0.74 | 0.19 -0.11 -0.40 | 0.29 0.00 | -0.25 -0.86", "Li1 | -0.69 0.40 0.74 | 0.02 -0.01 -0.01 | 0.01 0.00 | 0.87 0.87", "Al1 | -0.66 -1.38 -1.74 | 0.10 0.06 0.05 | 0.06 0.00 | 2.48 2.48", "Al2 | 0.87 1.26 -1.74 | 0.00 -0.12 0.05 | 0.06 0.00 | 2.48 2.48", "N1 | -0.68 -1.56 0.10 | -0.02 0.00 0.04 | 0.12 0.00 | -2.36 -2.43", "N2 | 1.01 1.37 0.10 | -0.01 0.02 0.04 | 0.12 0.00 | -2.36 -2.43", "N3 | -2.33 1.35 0.09 | -0.01 0.01 0.00 | 0.00 0.00 | -2.45 -2.45", "N4 | -0.68 0.39 2.78 | 0.00 0.01 0.02 | 0.00 0.00 | -2.45 -2.45", "Al3 | 2.39 -1.38 -1.76 | -0.10 0.06 0.03 | 0.04 0.00 | 2.48 2.48", "N5 | 2.45 -1.42 0.15 | 0.01 -0.01 0.04 | 0.04 0.00 | -2.47 -2.48", "N6 | -0.71 0.41 -2.41 | -0.04 0.02 -0.03 | 0.05 0.00 | -2.46 -2.48", "Al4 | 2.43 0.41 0.72 | -0.02 0.00 0.00 | 0.02 0.00 | 2.48 2.48", "Al5 | 0.86 -2.31 0.71 | -0.01 0.02 0.00 | 0.02 0.00 | 2.48 2.48", "N7 | 2.45 0.40 -2.40 | 0.06 0.04 -0.05 | 0.03 0.00 | -2.48 -2.48", "N8 | 0.88 -2.32 -2.40 | 0.00 -0.07 -0.05 | 0.03 0.00 | -2.48 -2.48", "N9 | -2.23 -2.29 -2.38 | 0.02 0.01 0.02 | 0.00 0.00 | -2.48 -2.48", "N10 | 0.87 3.08 -2.38 | 0.00 -0.03 0.02 | 0.00 0.00 | -2.48 -2.48", "N11 | 3.97 -2.29 -2.37 | -0.03 0.01 0.01 | 0.00 0.00 | -2.48 -2.48"]}, "curves_in_HSE06": {"columns": "x | Q in u½Å | the cell's energy in eV above its own minimum, of Li_Al–H_i(-2) | of Li_Al–H_i(-3). Brackets mark a point that the curve leaves out, as one charge's electrons are changing their state there or before it, and a dash one that wasn't obtained.", "points": ["-1.59 | -2.35 | 2.531 | –", "-1.12 | -1.66 | 1.369 | (5.314)", "-0.72 | -1.07 | 0.592 | (4.108)", "-0.35 | -0.52 | 0.142 | 2.786", "0.00 | 0.00 | 0.000 | 1.626", "0.25 | 0.37 | 0.072 | 0.950", "0.50 | 0.74 | 0.282 | 0.438", "0.75 | 1.11 | 0.626 | 0.114", "1.00 | 1.48 | 1.095 | 0.000", "1.28 | 1.90 | 1.759 | 0.156", "1.54 | 2.29 | (2.449) | 0.621", "1.80 | 2.67 | – | 1.426", "2.05 | 3.04 | – | 2.629"]}, "host_crystal": {"primitive_cell_Å": ["3.1071 0.0000 0.0000", "-1.5536 2.6908 0.0000", "0.0000 0.0000 4.9789"], "supercell_matrix": [[-4, 0, 0], [1, -2, 2], [2, 5, 0]], "nearest_image_Å": 12.4, "means_over_directions_in_r²SCAN": {"optical_permittivity": 4.24, "static_permittivity": 8.23, "mean_longitudinal_optical_phonon_meV": 113}, "masses_of_one_band_and_valley_in_HSE06": {"electron": {"density_of_states": 0.3, "harmonic_mean": 0.3}, "hole": {"density_of_states": 1.6, "harmonic_mean": 0.64}}}, "notes_on_the_results": {"notes_with_values_in_HSE06_unless_they_name_another_method": ["Li_Al–H_i(-2) is never the lowest charge (a negative U), by at least 1.55 eV: -1 and -3 are equal at 5.01 eV from the valence band's edge.", "In the search for starts this pair at -3 lay above its separated parts at every Fermi level, so there it isn't bound, and would last only while they can't move."]}, "run_times": ["HSE06 relaxation and search for lower electronic states in our DFT code, 3 runs (161 atoms): 17 to 26 s each on one H100.", "HSE06 in our DFT code: both charges' relaxations, the points of both curves, and the searches for lower electronic states (161 atoms): 109 s on one H100.", "HSE06 relaxation of the perfect supercell, and band edges in the primitive cell, in our DFT code (160 atoms): 16 s on one H200.", "HSE06 electron–phonon couplings with the band edges in our DFT code (161 atoms): 78 s on one H100.", "DD-r²SCAN in our DFT code: both charges' relaxations, the points of both curves, and the searches for lower electronic states (161 atoms): 160 s on one H100.", "DD-r²SCAN relaxation of the perfect supercell, and band edges in the primitive cell, in our DFT code (160 atoms): 17 s on one H200.", "HISS in our DFT code: both charges' relaxations, the points of both curves, and the searches for lower electronic states (161 atoms): 196 s on one H100.", "HISS relaxation of the perfect supercell, and band edges in the primitive cell, in our DFT code (160 atoms): 34 s on one H200.", "r²SCAN in our DFT code: both charges' relaxations, the points of both curves, and the searches for lower electronic states (161 atoms): 473 s on 32 vCPUs (AMD EPYC 9755).", "r²SCAN relaxation of the perfect supercell, and band edges in the primitive cell, in our DFT code (160 atoms): 12 s on one H200."]}